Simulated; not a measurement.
{"formula": "C20H18Br2O4", "space_group": "P-1", "property": "Bader charges", "method": {"name": "r²SCAN+rVV10, with Bader's analysis of the density", "program": "our DFT code", "known_error": "In our tests on over 100 crystals, our DFT code's and VASP's mean charges of an element differed by 0.01 e in the median, and by about 0.3 e at most, in perchlorates, where our DFT code's match a calculation with all the electrons."}, "notes": ["Sites are numbered by element in the order of the structure's list, and are given only where an element's atoms differ by 0.05 e or more.", "A Bader charge is not an oxidation state: in a salt it's usually smaller, and in an alloy it also counts how the atoms share the space.", "Our own script averages the atoms' charges, and gives any maximum of the density on a bond between two like atoms of a non-metal or metalloid to those atoms.", "The remaining notes are on the crystal's structure and ground state.", "In a crystal of molecules, the gap in r²SCAN+rVV10 was typically 35 to 45% narrower than by G₀W₀ in our tests."], "structure": {"cell": {"a": 5.485, "b": 7.103, "c": 12.241, "alpha": 75.06, "beta": 80.67, "gamma": 81.32}, "sites": [["C", "2i", 0.0031, 0.0083, 0.0539], ["C", "2i", 0.0017, 0.2167, 0.7517], ["C", "2i", 0.1062, 0.812, 0.9072], ["C", "2i", 0.1104, 0.634, 0.328], ["C", "2i", 0.1265, 0.8531, 0.1401], ["C", "2i", 0.1862, 0.8416, 0.5735], ["C", "2i", 0.3549, 0.5541, 0.3023], ["C", "2i", 0.3742, 0.7766, 0.1166], ["C", "2i", 0.4642, 0.3896, 0.3883], ["C", "2i", 0.4876, 0.6277, 0.1961], ["H", "2i", 0.0052, 0.5777, 0.4097], ["H", "2i", 0.0007, 0.8693, 0.6177], ["H", "2i", 0.1934, 0.1597, 0.7302], ["H", "2i", 0.1954, 0.6976, 0.9702], ["H", "2i", 0.1769, 0.7973, 0.4956], ["H", "2i", 0.2275, 0.8414, 0.8265], ["H", "2i", 0.2842, 0.9715, 0.5535], ["H", "2i", 0.3211, 0.4311, 0.8242], ["H", "2i", 0.4791, 0.8334, 0.0347], ["O", "2i", 0.3095, 0.6836, 0.652], ["O", "2i", 0.3619, 0.325, 0.4837], ["Br", "2i", 0.1624, 0.3153, 0.1279]], "relaxed_in": "r²SCAN+rVV10", "starting_structure": "a measured one from the Crystallography Open Database"}, "values": {"mean_charges_e": {"C": 0.18, "H": 0.08, "O": -1.19, "Br": -0.18}, "charges_of_unlike_sites_e": {"C1": 0.0, "C2": -0.03, "C3": -0.04, "C4": -0.02, "C5": -0.02, "C6": 0.41, "C7": -0.02, "C8": -0.04, "C9": 1.63, "C10": -0.04, "H1": 0.11, "H2": 0.06, "H3": 0.06, "H4": 0.1, "H5": 0.06, "H6": 0.09, "H7": 0.07, "H8": 0.09, "H9": 0.06, "O1": -1.15, "O2": -1.23}, "mean_basin_volumes_Å3": {"C": 9.7, "H": 6.1, "O": 15.8, "Br": 34.8}}, "ground_state": {"method": "r²SCAN+rVV10", "program": "our DFT code", "energy_above_hull_meV_per_atom": 208, "magnetic_order": "none"}, "notes_on_the_results": {"notes": ["The basins leave out 3% of the cell, where the density is under 0.001 electrons per bohr³.", "The remaining notes are on the crystal's structure and ground state.", "Its volume ends 5% smaller than in the measured structure from which it began. The calculation leaves out thermal and zero-point expansion."]}, "run_times": {"this_property": ["Our DFT code, r²SCAN+rVV10 single point with Bader charges (44 atoms, 105 k-points): 15 s on 16 vCPUs (AMD EPYC)."]}}